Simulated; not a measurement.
{"formula": "LaAg(SO4)2", "space_group": "P-3m1", "property": "lattice thermal conductivity", "of": {"temperature_K": 300}, "method": {"name": "harmonic phonons by finite displacements in r²SCAN", "program": "Our DFT code for the forces and phonopy 4.13 for the interpolation, with our own scripts for the force constants and sums", "known_error": "In our tests of r²SCAN, 11 of 136 crystals with a measured structure had an imaginary mode, and in 7 crystals whose lowest mode was at 20i to 73i cm⁻¹, VASP's lay within 9 cm⁻¹ of it."}, "notes": ["The remaining notes are on the crystal's structure and ground state.", "r²SCAN puts Cu's and Ag's filled d levels too high, so such a compound's gap is typically 0.8 to 1.5 eV too narrow, and can close."], "caution": "Some of these results are doubtful; see the notes after them.", "structure": {"cell": {"a": 5.2, "c": 7.7}, "sites": [["Ag", "1a", 0, 0, 0], ["La", "1b", 0, 0, 0.5], ["S", "2d", "1/3", "2/3", 0.3055], ["O", "2d", "1/3", "2/3", 0.4998], ["O", "6i", 0.1777, 0.8223, 0.2456]], "relaxed_in": "r²SCAN", "starting_structure": "a calculated one from the Alexandria database"}, "values": {"conductivity_W_per_m_K": null}, "ground_state": {"method": "r²SCAN", "program": "our DFT code", "energy_above_hull_meV_per_atom": 45, "magnetic_order": "none"}, "notes_on_the_results": {"notes": ["No conductivity was calculated, since the Boltzmann equation needs every phonon to be real.", "There are imaginary modes at 4 of the 4 wavevectors that were calculated. The lowest calculated mode is 66i cm⁻¹ at A. It has 54% of its kinetic energy on O and 43% on La, and moves the atoms mostly perpendicular to c. O moves furthest. So the crystal would distort at 0 K, unless zero-point motion prevents it. Heat can make such a structure stable, which harmonic phonons can't show.", "The remaining notes are on the crystal's structure and ground state.", "The crystal lies 45 meV per atom above another structure of this formula, one built by analogy with a form of NaLaS₂O₈, in space group P-1."]}, "run_times": {"this_property": ["Our DFT code, r²SCAN single point, 13 runs (12 atoms, 72 k-points): 9 to 22 s each on 4 vCPUs, summing to 3.2 min.", "Our DFT code, r²SCAN single point, 29 runs (24 atoms, 36 k-points): 5 to 19 s each on 16 vCPUs, summing to 4.3 min.", "Our DFT code, r²SCAN DFPT permittivity and Born charges with their ground state (12 atoms, 75 k-points, further k-points of its own for the field's response): 7 s on 16 vCPUs (AMD EPYC).", "phonopy, phonon spectrum and thermal properties from given force constants (12 atoms): 7 s on 4 vCPUs (Intel Xeon).", "phonopy, phonon density of states from given force constants (12 atoms): 3 s on 4 vCPUs (Intel Xeon).", "Together these used 85 vCPU-minutes."]}}